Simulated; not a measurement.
{"formula": "Hf2Pd", "space_group": "I4/mmm", "property": "surface energy and work function", "of": {"face": "(0 0 1)", "terminations": ["Pd, with Hf at 1.71 Å beneath it as cut", "Hf, with Hf at 1.99 Å beneath it as cut"]}, "method": {"name": "r²SCAN on a slab", "program": "dft", "known_error": "In our r²SCAN tests, work functions were 0.2 eV too low on average and up to 0.7 (37 faces of 16 crystals), and five elements' mean surface energies within 21% of measurement; compounds' are untested."}, "notes": ["The surface stress is rough: in our test on one face of a metal, it went from 0.8 to 1.9 N/m with the mesh and the thickness.", "The cut breaks 37.4 Hf–Pd (2.88 Å) and 9.4 Hf–Hf (3.42 Å) bonds per nm², for the two new faces together.", "The slab's two sides differ, so its energy and stress are their means, and any pair of numbers is in the order of the terminations.", "The slab is bare and stoichiometric. A learned potential (PET-OMat) chose its cut and starting positions, from which r²SCAN relaxed it, with its middle held. A reconstruction may have been missed, and no other thickness was tried.", "The values leave out spin–orbit coupling."], "structure": {"cell": {"a": 3.268, "c": 10.824}, "sites": [["Hf", "4e", 0, 0, 0.3419], ["Pd", "2a", 0, 0, 0]], "relaxed_in": "r²SCAN", "starting_structure": "a measured one from the Crystallography Open Database", "slab": {"atoms": 9, "thickness_A": 16.2, "surface_cell": {"a": 3.27, "b": 3.27, "gamma": 90.0}}}, "values": {"mean_surface_energy_J_per_m2": 1.87, "work_function_eV": [4.54, 3.72], "mean_tensile_surface_stress_averaged_over_directions_N_per_m": 1.3, "outer_atoms_move_out_from_slab_middle_A": [{"Pd": -0.2}, {"Hf": -0.07}]}, "ground_state": {"method": "r²SCAN", "program": "dft", "energy_above_hull_meV_per_atom": 0, "magnetic_order": "none"}, "notes_on_the_results": {"notes": ["Another cut of this face gives 1.77 J/m²."]}, "run_times": {"this_property": ["The learned potential PET-OMat, first guess at the structure, which DFT may not use (3 atoms): 8 s on 4 vCPUs (Intel Xeon).", "The learned potential PET-OMat, screening and relaxations of candidate slabs, 3 runs (at most 112 atoms): from 31 s (1 face) to 96 s (13 faces) on 16 vCPUs (AMD EPYC), summing to 2.9 min.", "r²SCAN relaxation in a fixed cell, 5 runs (cell with vacuum): from 17 s (9 atoms, 144 k-points, 5 steps) to 1.9 min (30 atoms, 42 k-points, 5 steps) on 16 vCPUs (AMD EPYC), summing to 4.8 min.", "r²SCAN single point, 6 runs: from 11 s (6 atoms, 12×12×12 k-mesh) to 1.8 min (21 atoms, 136 k-points, cell with vacuum) on 16 vCPUs (AMD EPYC), summing to 6.0 min.", "r²SCAN single point, 4 runs: from 30 s (3 atoms, 3,468 k-points) to 87 s (3 atoms, 3,570 k-points) on 4 vCPUs (AMD EPYC), summing to 3.5 min.", "Together these used 3.9 vCPU-hours.", "These runs were for 5 cuts of its faces together."]}}